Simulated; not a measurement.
{"material": "amorphous SiO₂/largely crystalline HfO₂ with an oxide layer of 75% Sr and 25% B", "family": "dipole layers between amorphous silica and largely crystalline hafnia", "design": {"dopant": "B", "codopant": "Sr", "share": 75}, "added_cations_1e14_per_cm2": {"B": 1.81, "Sr": 5.44}, "method": "Learned potentials made this structure. NEP89 quenched the two films, and PET-MAD relaxed them, and then, with every mass set to 25 u, melted the middle of the stack at 5000 K, held it at 3200 K for 4.5 ps, cooled it to 1400 K in 9 ps and then to 100 K, and relaxed it. r²SCAN at 500 eV (PAW, Γ point, dipole correction) then relaxed it for up to 12 steps, towards 0.12 eV/Å. Atoms tagged 0 stayed where the potentials put them, and those tagged 2 moved as one body. The undoped stacks' and crystalline oxides' values were calculated beforehand in the DFT code, with the same PAW files. A threshold shift is the vacuum step of a blank, which is the same stack with a layer of HfO₂, less this stack's.", "check_against_measurements": "This method missed its check: for six elements, differences between mean shifts were 0.32 V off, where 0.25 was allowed and predicting no change gives 0.44. That supports a large change's direction, and not its size. The other quantities are unchecked. No measured shift was compared for B. Measured with Sr alone, in other stacks: the most negative of five caps of unknown dose (Kirsch et al., Applied Physics Letters, 2008), whose shifts were 0.25 to 0.6 V in size (Sivasubramani et al., VLSI Symposium 2007).", "limits": "There is no silicon channel, gate metal or fixed charge, and the layer was put at the interface by hand. The potentials have no explicit long-range electrostatics. PET-MAD's energies favour large dipoles more than r²SCAN's do, so it probably exaggerates differences between layers. The slab's free faces can set its gap. The melt's height is fixed by an assumed volume for each oxide, which the added thickness mostly repeats.", "note": "This is one small glass. Its step scatters from glass to glass by 0.6 to 1.2 V, depending on the layer, so only the mean of many is a prediction. A state's shares are as the DFT code divides it among the atoms, and another division would give other shares.", "zero_of_the_shifts": "The blank only adds HfO₂ to HfO₂, which should shift nothing, yet its vacuum step lies 0.26 ± 0.05 V from that of the stack with no layer, for an unknown cause. So the zero of these shifts is unsure by about that much, and those from the blank were mostly more negative than the measured ones.", "threshold_shift_of_all_cells_V": {"mean": -0.932, "standard_error": 0.089, "cells": 127, "mean_from_the_stack_with_no_layer": -0.661}, "r2SCAN": {"vacuum_step_hafnia_less_silica_eV": 0.714, "slab_gap_eV": 3.518, "highest_filled_state_shares": {"Si": 0.0, "O": 0.95, "Hf": 0.05, "Sr": 0.0, "B": 0.0}, "lowest_empty_state_shares": {"Si": 0.31, "O": 0.66, "Hf": 0.0, "Sr": 0.02, "B": 0.0}, "threshold_shift_V": -2.34, "largest_force_left_eV_per_angstrom": 0.068, "dopants": {"B": {"effective_coordination_number": 3.46, "oxygen_bond_angstrom": 1.412, "share_of_its_oxygens_on_Si": 1.0, "share_of_its_oxygens_on_Hf": 0.0}, "Sr": {"effective_coordination_number": 5.65, "oxygen_bond_angstrom": 2.554, "share_of_its_oxygens_on_Si": 0.71, "share_of_its_oxygens_on_Hf": 0.56}}, "Si_O_Si_bridges": 35, "oxygens_on_one_Si": 26, "O_O_bonds": 0}, "structure_from_the_learned_potentials": {"cell_angstrom": [10.5, 10.5, 29.0], "elements": "Si Si O O Si O O Si O Si Si Si O O O O Si Si O O O O Si O O O O O Si O Si O O O O O Si O Si O Si O O O O O O O O O Si O Si Si Si Si O Si O O O O O Si Si O O O O O O Si O O O O O O Hf O O O O O Hf O O Hf O Hf O O Hf O O O Hf Hf O Hf Hf O O Hf O O O O Hf Hf O Hf Hf Hf O O O O Hf O O O O O O O Hf O Hf Hf O O Hf O O O O Hf Hf Hf O Hf O O O O Sr Sr O O O O O Sr B Sr O Sr Sr O B", "tags": "10011110111001011101001010100101101010011100011111101000111000010011101011221221211222222111112112122221121222212121111222111111212221212121112211111111111111111", "positions_angstrom": [[6.457, 5.945, 11.777], [10.06, 7.42, 6.304], [2.42, 7.739, 7.443], [3.714, 7.755, 9.64], [8.162, 9.916, 10.908], [0.606, 3.563, 9.329], [4.898, 6.477, 11.606], [6.4, 3.985, 6.851], [5.065, 0.595, 10.809], [1.282, 5.184, 14.539], [4.772, 2.59, 15.918], [7.18, 6.887, 5.998], [9.618, 8.591, 7.356], [2.846, 5.235, 15.03], [2.889, 2.609, 8.367], [0.883, 9.279, 9.784], [1.641, 1.977, 11.885], [7.283, 4.012, 9.665], [6.654, 5.325, 5.908], [0.398, 5.908, 15.654], [2.307, 5.9, 5.647], [6.117, 7.909, 5.267], [3.708, 6.315, 10.45], [0.992, 3.598, 6.841], [4.22, 4.869, 9.798], [8.722, 7.001, 5.438], [0.028, 5.105, 11.299], [6.251, 1.048, 8.415], [8.091, 9.01, 7.721], [2.299, 6.068, 11.13], [3.432, 8.661, 8.293], [1.995, 0.899, 10.651], [1.168, 6.071, 13.198], [0.709, 1.144, 8.288], [6.979, 5.497, 10.27], [4.889, 4.062, 7.42], [10.269, 3.65, 10.701], [2.571, 5.163, 8.121], [4.986, 8.916, 5.892], [0.235, 7.336, 11.342], [1.587, 0.148, 9.278], [9.622, 9.669, 11.54], [0.806, 8.001, 5.4], [0.138, 6.085, 7.065], [6.625, 2.439, 6.27], [6.626, 8.047, 14.062], [6.176, 2.954, 10.105], [6.558, 4.89, 12.93], [1.716, 9.129, 12.463], [8.73, 3.658, 10.221], [10.154, 10.027, 16.659], [2.778, 10.134, 8.286], [0.592, 8.916, 11.38], [1.266, 2.675, 8.176], [3.678, 4.028, 8.487], [6.469, 0.862, 6.79], [0.802, 0.236, 15.727], [5.461, 8.249, 15.291], [2.678, 3.146, 11.83], [7.447, 4.266, 8.05], [7.717, 10.283, 6.734], [4.834, 8.659, 7.499], [3.55, 8.438, 5.206], [6.202, 1.304, 10.025], [1.484, 5.181, 6.896], [7.299, 7.582, 7.484], [5.284, 6.75, 15.99], [8.073, 9.113, 9.394], [4.032, 3.124, 17.272], [5.354, 0.035, 5.865], [1.679, 1.198, 13.307], [2.321, 7.546, 5.828], [10.214, 1.378, 19.758], [10.22, 3.849, 19.181], [3.608, 4.389, 23.743], [6.054, 7.884, 23.791], [7.765, 0.88, 20.267], [6.373, 6.132, 21.979], [7.49, 0.884, 22.259], [7.785, 9.5, 18.477], [3.653, 6.129, 21.782], [8.745, 0.278, 16.462], [2.256, 7.849, 20.081], [8.907, 9.631, 21.782], [7.491, 4.383, 22.265], [8.861, 7.884, 23.739], [3.607, 0.885, 23.734], [2.242, 7.881, 22.26], [6.049, 0.879, 23.784], [0.039, 4.501, 17.131], [4.897, 5.254, 18.612], [5.81, 1.387, 15.888], [9.249, 9.973, 19.759], [7.662, 6.437, 17.923], [8.855, 0.886, 23.735], [3.578, 2.146, 14.876], [0.94, 7.957, 18.293], [10.155, 6.132, 23.368], [10.014, 8.056, 19.788], [2.242, 4.383, 22.265], [4.907, 9.63, 23.362], [6.372, 2.634, 21.976], [1.127, 9.632, 21.981], [4.104, 5.242, 16.748], [2.538, 0.976, 19.976], [6.052, 4.379, 23.794], [4.736, 7.874, 19.348], [8.901, 2.637, 21.782], [4.904, 6.13, 23.37], [2.239, 0.884, 22.263], [3.652, 2.64, 21.784], [8.837, 6.229, 19.585], [7.494, 7.881, 22.264], [1.332, 2.54, 19.326], [1.123, 6.131, 21.973], [4.16, 8.841, 14.595], [0.134, 9.988, 18.24], [7.478, 7.656, 20.188], [8.569, 2.686, 19.604], [8.859, 4.389, 23.74], [3.655, 9.629, 21.778], [1.122, 2.632, 21.973], [1.269, 2.753, 17.286], [5.162, 0.183, 18.647], [2.448, 4.252, 20.045], [10.407, 6.173, 18.275], [6.872, 0.521, 17.331], [5.364, 4.04, 15.422], [10.154, 9.631, 23.369], [3.456, 6.162, 19.622], [0.804, 7.88, 23.79], [0.798, 0.884, 23.792], [4.904, 2.632, 23.369], [2.592, 9.118, 17.795], [0.802, 4.38, 23.79], [7.73, 4.454, 20.161], [3.611, 7.883, 23.733], [3.602, 9.669, 19.353], [10.153, 2.632, 23.367], [6.514, 7.94, 18.393], [7.728, 0.91, 10.548], [1.62, 1.945, 15.193], [6.378, 9.63, 21.971], [8.901, 6.134, 21.782], [7.144, 9.473, 12.147], [8.855, 3.979, 16.616], [7.47, 5.369, 15.381], [3.855, 10.354, 12.653], [6.159, 9.033, 16.539], [10.427, 8.432, 16.425], [0.782, 3.632, 14.581], [7.495, 7.199, 12.01], [0.069, 2.401, 11.642], [9.176, 6.642, 9.723], [7.087, 8.273, 12.799], [1.757, 8.322, 14.817], [2.582, 6.247, 17.77], [4.195, 4.255, 13.152], [4.977, 2.691, 19.518], [7.169, 2.27, 18.237], [1.0, 6.122, 11.761]]}, "structure_after_r2SCAN": {"cell_angstrom": [10.5, 10.5, 29.0], "elements": "Si Si O O Si O O Si O Si Si Si O O O O Si Si O O O O Si O O O O O Si O Si O O O O O Si O Si O Si O O O O O O O O O Si O Si Si Si Si O Si O O O O O Si Si O O O O O O Si O O O O O O Hf O O O O O Hf O O Hf O Hf O O Hf O O O Hf Hf O Hf Hf O O Hf O O O O Hf Hf O Hf Hf Hf O O O O Hf O O O O O O O Hf O Hf Hf O O Hf O O O O Hf Hf Hf O Hf O O O O Sr Sr O O O O O Sr B Sr O Sr Sr O B", "tags": "10011110111001011101001010100101101010011100011111101000111000010011101011221221211222222111112112122221121222212121111222111111212221212121112211111111111111111", "positions_angstrom": [[6.388, 5.99, 11.681], [10.06, 7.42, 6.304], [2.42, 7.739, 7.443], [3.76, 7.768, 9.617], [8.176, 9.987, 10.881], [0.541, 3.569, 9.281], [4.809, 6.47, 11.603], [6.4, 3.985, 6.851], [5.031, 0.652, 10.814], [1.319, 5.086, 14.374], [4.801, 2.442, 15.612], [7.18, 6.887, 5.998], [9.618, 8.591, 7.356], [2.894, 5.01, 14.788], [2.889, 2.609, 8.367], [0.887, 9.253, 9.751], [1.533, 1.997, 11.825], [7.226, 4.046, 9.654], [6.654, 5.325, 5.908], [0.496, 5.878, 15.492], [2.307, 5.9, 5.647], [6.117, 7.909, 5.267], [3.653, 6.333, 10.417], [0.992, 3.598, 6.841], [4.178, 4.86, 9.813], [8.722, 7.001, 5.438], [-0.028, 5.14, 11.226], [6.251, 1.048, 8.415], [8.091, 9.01, 7.721], [2.17, 6.167, 10.911], [3.432, 8.661, 8.293], [1.958, 0.922, 10.612], [1.233, 6.017, 13.066], [0.709, 1.144, 8.288], [6.849, 5.543, 10.156], [4.889, 4.062, 7.42], [10.217, 3.674, 10.661], [2.571, 5.163, 8.121], [4.986, 8.916, 5.892], [0.132, 7.377, 11.384], [1.573, 0.136, 9.265], [9.645, 9.768, 11.481], [0.806, 8.001, 5.4], [0.138, 6.085, 7.065], [6.625, 2.439, 6.27], [6.599, 7.962, 13.896], [6.122, 2.979, 10.077], [6.596, 4.909, 12.785], [1.73, 9.137, 12.401], [8.665, 3.741, 10.234], [10.093, 9.998, 16.409], [2.778, 10.134, 8.286], [0.576, 8.937, 11.36], [1.266, 2.675, 8.176], [3.678, 4.028, 8.487], [6.469, 0.862, 6.79], [0.796, 0.22, 15.557], [5.404, 8.131, 15.083], [2.486, 3.238, 11.715], [7.447, 4.266, 8.05], [7.717, 10.283, 6.734], [4.834, 8.659, 7.499], [3.55, 8.438, 5.206], [6.177, 1.33, 10.021], [1.484, 5.181, 6.896], [7.299, 7.582, 7.484], [5.218, 6.633, 15.759], [8.071, 9.16, 9.374], [3.984, 2.929, 16.939], [5.354, 0.035, 5.865], [1.595, 1.204, 13.212], [2.321, 7.546, 5.828], [10.069, 1.308, 19.477], [10.126, 3.804, 18.964], [3.47, 4.314, 23.444], [5.915, 7.809, 23.491], [7.615, 0.826, 19.946], [6.234, 6.057, 21.679], [7.351, 0.809, 21.959], [7.7, 9.414, 18.188], [3.514, 6.054, 21.483], [8.695, 0.264, 16.215], [2.127, 7.76, 19.766], [8.768, 9.556, 21.482], [7.352, 4.308, 21.965], [8.722, 7.809, 23.44], [3.468, 0.81, 23.434], [2.103, 7.806, 21.961], [5.91, 0.804, 23.484], [0.05, 4.438, 16.933], [4.81, 5.082, 18.403], [5.799, 1.21, 15.526], [9.122, 9.912, 19.489], [7.555, 6.369, 17.636], [8.716, 0.811, 23.436], [3.615, 2.031, 14.532], [0.796, 7.897, 18.054], [10.016, 6.057, 23.068], [9.878, 7.989, 19.528], [2.103, 4.308, 21.965], [4.768, 9.555, 23.063], [6.233, 2.559, 21.677], [0.988, 9.558, 21.681], [4.09, 5.076, 16.527], [2.413, 0.87, 19.689], [5.914, 4.304, 23.495], [4.605, 7.772, 19.044], [8.762, 2.562, 21.483], [4.765, 6.055, 23.071], [2.1, 0.809, 21.964], [3.513, 2.565, 21.484], [8.72, 6.14, 19.305], [7.355, 7.806, 21.965], [1.207, 2.465, 19.162], [0.984, 6.056, 21.674], [4.121, 8.737, 14.382], [0.043, 9.91, 17.998], [7.352, 7.576, 19.899], [8.445, 2.633, 19.281], [8.72, 4.314, 23.441], [3.516, 9.554, 21.478], [0.983, 2.557, 21.674], [1.246, 2.68, 17.126], [5.043, 0.061, 18.348], [2.317, 4.19, 19.776], [10.311, 6.114, 18.029], [6.807, 0.429, 17.064], [5.416, 3.897, 15.186], [10.015, 9.556, 23.07], [3.354, 6.057, 19.337], [0.665, 7.805, 23.491], [0.659, 0.809, 23.492], [4.765, 2.557, 23.07], [2.483, 8.997, 17.471], [0.663, 4.305, 23.491], [7.601, 4.378, 19.856], [3.472, 7.808, 23.433], [3.477, 9.565, 19.046], [10.014, 2.558, 23.068], [6.406, 7.862, 18.139], [7.711, 0.971, 10.522], [1.659, 1.922, 15.123], [6.239, 9.556, 21.671], [8.762, 6.059, 21.482], [7.172, 9.524, 12.108], [8.864, 3.906, 16.447], [7.46, 5.293, 15.239], [3.805, 10.457, 12.71], [6.084, 8.944, 16.304], [10.303, 8.403, 16.139], [0.728, 3.565, 14.49], [7.422, 7.262, 11.798], [-0.044, 2.39, 11.566], [9.094, 6.669, 9.758], [7.061, 8.29, 12.668], [1.755, 8.214, 14.724], [2.538, 6.055, 17.468], [4.274, 4.067, 12.937], [4.87, 2.546, 19.256], [7.025, 2.21, 17.914], [0.948, 6.149, 11.676]]}, "run_times": ["melt and quench of 2 cells with the learned potential PET-MAD, 64 runs (161 atoms): 2,542 to 6,473 s each on 4 vCPUs (AMD EPYC, Intel Xeon).", "r²SCAN relaxation, 127 runs (161 atoms): 115 to 875 s each on 16 vCPUs (AMD EPYC, Intel Xeon).", "HSE06 single point, 4 runs (161 atoms): 391 to 465 s each on 16 vCPUs (AMD EPYC)."]}